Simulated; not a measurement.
{"formula": "Ca3BiN", "space_group": "Pm-3m", "property": "point defect", "of": {"defect": "C on N's site"}, "method": {"name": "HSE06 supercell at one k-point, with the atoms held where r²SCAN left them after a search in PBEsol, and corrected for its size", "program": "VASP 6.6.1, with our DFT code for the band gap and the permittivities, our DFT code for the step to the valence-band top, and pydefect 0.10.1 for the correction", "known_error": "Only two deep acceptors' levels were checked, which were 0.06 and 0.13 eV deeper than measured. Any check of this hybrid's levels against measurement, here or in the notes, used r²SCAN's step from the supercell's highest filled level to the valence-band top. None was repeated with the hybrid's own step, which is used here. That step is calculated in our DFT code, and is taken to be the same in VASP."}, "notes": ["Charges from +1 to −1 were calculated, in a supercell of 50 atoms whose images lie 10.9 Å apart. There, at one mean-value k-point, away from Γ, VASP relaxed nine defect structures with PBEsol, and then, with r²SCAN, the best at each charge that the defect held. A relaxation stops, often at its first step in the second functional, once it is predicted to gain under 4 meV more in the first or 8 meV in the second, and that gain is counted. One that runs out of steps may have up to 50 meV left. The size correction (after Kumagai and Oba) uses a static permittivity of 24.", "Only the nearest neighbours are listed, so longer bonds may be left out.", "The remaining notes are on the crystal's structure and ground state.", "The ground state's two gaps alone don't show whether spin–orbit coupling has inverted the bands.", "Without spin–orbit coupling, the gap in r²SCAN of a compound of Pb, Bi or Po can be far wider than the real one, as it is in PbTe and Bi₂Te₃.", "With spin–orbit coupling a gap in r²SCAN is usually too narrow, unless the bands are inverted, so it needn't be nearer the real one than the gap without."], "caution": "Some of these results are doubtful; see the notes after them.", "structure": {"cell": {"a": 4.885}, "sites": [["Ca", "3c", 0, 0.5, 0.5], ["Bi", "1a", 0, 0, 0], ["N", "1b", 0.5, 0.5, 0.5]], "relaxed_in": "r²SCAN", "starting_structure": "a measured one from the Crystallography Open Database"}, "values": {"host_band_gap_eV": 1.05, "stable_charges": [0, -1], "transition_levels": [{"charges": "0/-1", "above_valence_band_eV": 0.52, "below_conduction_band_eV": 0.53}]}, "ground_state": {"method": "r²SCAN", "program": "our DFT code", "energy_above_hull_meV_per_atom": 0, "magnetic_order": "none"}, "notes_on_the_results": {"notes": ["VASP then ran HSE06 on four of the defect's structures and on the perfect cell, with the atoms held. Those are the states that were stable in r²SCAN or might become so, and the hybrid hasn't tested any other charge. The valence-band top is the perfect cell's highest level, moved by HSE06's own step from its k-point to the true top, and the gap of 1.1 eV is HSE06's by our DFT code. These values leave out spin–orbit coupling, which narrows the ground state's gap by 0.34 eV. The step from the perfect cell's highest filled level to the valence-band top is 0.53 eV, by two HSE06 runs in our DFT code on r²SCAN's structures: the perfect supercell at its one k-point, and the crystal's own cell on a k-mesh. Having only one k-point shifts that level, usually downwards through the exact exchange, and counting the step from it cancels that error.", "As the Fermi level rises through the gap, the defect's charge goes from 0 to −1. (0/−1) lies 0.52 eV above the valence-band top and 0.53 eV below the conduction-band bottom. No positive state was found to be stable in the gap (though the crossing (+1/0) lies only 0.06 eV inside the valence band).", "Counting from the valence-band top, the study from r²SCAN's energies, in the same gap, has (+1/0) at 0.02 eV; (0/−1) at 0.56 eV. That study's figures are by VASP.", "At a charge of −1, it has 6 Ca at 2.45 Å, where N had 6 Ca at 2.44 Å. At a charge of 0, with one unpaired electron and 64% of the atoms' spin on one C, it has 6 Ca at 2.47 to 2.50 Å, where N had 6 Ca at 2.44 Å.", "At a charge of +1 at least one starting structure didn't settle, or rearranged the whole cell, and is left out."]}, "run_times": {"this_property": ["Our DFT code, HSE06 single point (5 atoms, 128 k-points): 8 s on 16 vCPUs (AMD EPYC).", "Our DFT code, r²SCAN single point with band energies (5 atoms, 256 k-points, bands at 4 k-points): 8 s on 4 vCPUs (Intel Xeon).", "Our DFT code, r²SCAN DFPT Γ-point phonons, permittivity and Born charges with their ground state (5 atoms, 500 k-points, 2,916-point k-mesh for the density and further k-points of its own for the field's response): 59 s on 4 vCPUs (AMD EPYC 9R45).", "pydefect, finite-size charge corrections, 16 runs: 2 to 3 s each on 4 vCPUs, summing to 36 s.", "Our DFT code, HSE06 single point of the perfect supercell for the step to the valence-band top (50 atoms, 1 k-point): 37 s on 16 vCPUs (Intel Xeon).", "Our DFT code, HSE06 single point with band edges for the step to the valence-band top (5 atoms, 125 k-points): 11 s on 16 vCPUs (Intel Xeon).", "Its runs, timed or not, include those on the perfect crystal, and the semilocal search for the defect's structures."]}}